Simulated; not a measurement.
{"formula": "DyRhZn", "space_group": "Pnma", "property": "electric field gradients and quadrupole couplings", "method": {"name": "r²SCAN", "program": "our DFT code", "known_error": "In our tests on 74 crystals, 83 quadrupole couplings of various elements lay typically 10% from the measured ones, and within 25% four times in five, though small ones can be far off."}, "notes": ["The gradients are for atoms at rest. Vzz is the tensor's principal value of largest size. A coupling is the size of eQVzz/h, for the isotope's tabulated quadrupole moment Q (Stone, IAEA, INDC(NDS)-0833, 2021).", "In our tests on five metals of lanthanides with 4f in the core, each relaxed in both codes, our DFT code's and VASP's gradients at atoms other than the lanthanide and Pt differed by up to a quarter, and small ones and their asymmetries by more.", "Any hyperfine field from the 4f moments of Dy is left out.", "The remaining notes are on the crystal's structure and ground state.", "Dy is calculated as trivalent, with its 4f electrons held in the core, so their moment and levels are left out. Its PAW file is pslibrary's, regenerated with an added f projector that was set by agreement with VASP."], "caution": "Some of these results are doubtful; see the notes after them.", "structure": {"cell": {"a": 6.906, "b": 3.984, "c": 8.044}, "sites": [["Dy", "4c", 0.04, 0.25, 0.1844], ["Rh", "4c", 0.2549, 0.25, 0.8771], ["Zn", "4c", 0.1348, 0.25, 0.5634]], "relaxed_in": "r²SCAN", "starting_structure": "a calculated one from the Materials Project"}, "values": {"sites": {"Dy": {"Vzz_1e21_V_per_m2": null}, "Rh": {"Vzz_1e21_V_per_m2": -7.98, "asymmetry": 0.76}, "Zn": {"Vzz_1e21_V_per_m2": -2.41, "asymmetry": 0.32, "Vzz_axis": "at 51° to its shortest bond (to Rh)", "isotope": "67Zn", "quadrupole_coupling_size_MHz": 7.12, "highest_NQR_line_MHz": 2.1}}}, "ground_state": {"method": "r²SCAN", "program": "our DFT code", "energy_above_hull_meV_per_atom": 0, "magnetic_order_without_4f_moments": "none"}, "notes_on_the_results": {"notes": ["In 10²¹ V/m², Vzz comes out as +6.31 (asymmetry 0.08) at Dy. That isn't given as a value, since the 4f electrons are frozen as a round shell, which leaves out their own gradient.", "At Rh, a coarser mesh of k-points may change the gradient by up to a quarter, or by 0.04 × 10²¹ V/m² where it is small."]}, "run_times": {"this_property": ["Our DFT code, r²SCAN single point with electric field gradients (12 atoms, 840 k-points): 20 s on 16 vCPUs (AMD EPYC).", "Our DFT code, r²SCAN single point with electric field gradients (12 atoms, 400 k-points): 38 s on 4 vCPUs (AMD EPYC).", "Together these used 7.9 vCPU-minutes."]}}